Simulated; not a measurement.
{"formula": "NaGeTaO5", "space_group": "C2/c", "property": "electronic permittivity and Born charges", "method": {"name": "HSE06 perturbation theory, with the ions held, on the structure from r²SCAN", "program": "dft", "known_error": "In our tests of HSE06 on 19 crystals without moments, the electronic permittivity was typically 2% from the measured one, and at worst 35% too low."}, "notes": ["The indices and the reflectance, at normal incidence, hold well below the gap and above the vibrations, and the polarisability is by Clausius and Mossotti's relation. A single permittivity is a mean over directions, and the single index and the reflectance follow from the mean electronic permittivity. The principal indices are listed lowest first, and the birefringence is their spread.", "Tensors have x along a and y in the plane of a and b, and a Born tensor is that of the atom at its site's listed position, with a row for each direction of the field. An element's sites are numbered in the structure's order.", "The structure's stability wasn't tested in HSE06.", "The values leave out spin–orbit coupling.", "The remaining notes are on the crystal's structure and ground state.", "In a wide-gap oxide of Ti, V, Nb, Ta, Mo or W, the gap in r²SCAN is typically 0 to 15% below the measured edge of absorption, by our tests."], "structure": {"cell": {"a": 6.851, "b": 8.914, "c": 7.412, "beta": 114.89}, "sites": [["Na", "4e", 0, 0.3264, 0.25], ["Ge", "4e", 0, 0.6823, 0.25], ["Ta", "4a", 0, 0, 0], ["O", "4e", 0, 0.0665, 0.25], ["O", "8f", 0.0976, 0.2058, 0.6118], ["O", "8f", 0.1957, 0.4391, 0.911]], "relaxed_in": "r²SCAN", "starting_structure": "a measured one from the Crystallography Open Database"}, "values": {"electronic_permittivity": 3.48, "refractive_index": 1.87, "principal_refractive_indices": [1.817, 1.834, 1.946], "birefringence": 0.128, "reflectance_below_the_gap": 0.091, "electronic_polarisability_Å3_per_formula_unit": 11.1, "electronic_permittivity_tensor": [[3.33, 0, -0.12], [0, 3.36, 0], [-0.12, 0, 3.75]], "born_charges_e": [{"site": "Na", "mean": 1.15, "tensor": [[1.21, 0, 0.03], [0, 1.18, 0], [0.05, 0, 1.06]]}, {"site": "Ge", "mean": 3.76, "tensor": [[3.54, 0, 0.97], [0, 4.14, 0], [-0.05, 0, 3.6]]}, {"site": "Ta", "mean": 7.04, "tensor": [[6.57, 0.58, -1.32], [1.17, 6.1, -0.25], [-0.18, 0.44, 8.45]]}, {"site": "O1", "mean": -2.93, "tensor": [[-1.99, 0, 1.94], [0, -1.41, 0], [1.87, 0, -5.4]]}, {"site": "O2", "mean": -2.17, "tensor": [[-1.5, 0.31, 0.22], [0.12, -3.07, -0.94], [0.19, -1.07, -1.95]]}, {"site": "O3", "mean": -2.34, "tensor": [[-3.17, -0.91, -1.03], [-1.16, -1.93, -0.58], [-1.03, -0.55, -1.91]]}]}, "ground_state": {"method": "r²SCAN", "program": "dft", "energy_above_hull_meV_per_atom": 0, "magnetic_order": "none"}, "run_times": {"this_property": ["HSE06 single point (16 atoms, 16 k-points): 10 s on 16 vCPUs (AMD EPYC).", "HSE06 DFPT permittivity and Born charges with their ground state (16 atoms, 16 k-points, further k-points of its own for the field's response): 73 s on 16 vCPUs (AMD EPYC).", "Together these used 22 vCPU-minutes."]}}